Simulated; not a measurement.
{"formula": "KNaBi2Cl8", "space_group": "P2/m", "property": "spin–orbit splittings at the band edges", "method": {"name": "r²SCAN with spin–orbit coupling", "program": "dft", "known_error": "In our tests on 11 semiconductors with no atom heavier than tellurium, r²SCAN's split-off energies were typically 5% under the measured ones (in Carrier and Wei, arXiv:cond-mat/0403409), while its gaps are usually too narrow, and its spin splittings have had only one test against measurement (Sakano et al., arXiv:1205.3005)."}, "notes": ["The bands, and so the gap, were made self-consistent with spin–orbit coupling, with no atom moved.", "The crystal has an inversion, which with time reversal keeps every level twofold, so no band's spins are split.", "Coordinates of k are in the reciprocal axes of the conventional cell.", "The remaining notes are on the crystal's structure and ground state.", "Without spin–orbit coupling, the gap in r²SCAN+rVV10 of a compound of Pb, Bi or Po can be far wider than the real one, as it is in PbTe and Bi₂Te₃.", "With spin–orbit coupling a gap in r²SCAN+rVV10 is usually too narrow, so it needn't be nearer the real one than the gap without."], "structure": {"cell": {"a": 6.439, "b": 8.377, "c": 6.637, "beta": 93.24}, "sites": [["K", "1a", 0, 0, 0], ["Na", "1b", 0, 0.5, 0], ["Bi", "2l", 0.5, 0.2562, 0.5], ["Cl", "2m", 0.2668, 0, 0.6291], ["Cl", "2n", 0.2608, 0.5, 0.6454], ["Cl", "4o", 0.2628, 0.2706, 0.1592]], "relaxed_in": "r²SCAN+rVV10", "starting_structure": "a calculated one from the Alexandria database"}, "values": {"r²SCAN_gap_without_the_coupling_eV": 2.83, "r²SCAN_gap_with_the_coupling_eV": 2.29, "valence_top_at": "zone-boundary point k = (0.5, 0, 0)", "conduction_bottom_at": "Γ", "valence_spin_splitting_meV": 0, "valence_spin_splitting_coefficient_α_eV_Å": 0, "conduction_spin_splitting_meV": 0, "conduction_spin_splitting_coefficient_α_eV_Å": 0}, "ground_state": {"method": "r²SCAN+rVV10", "program": "dft", "energy_above_hull_meV_per_atom": 54, "magnetic_order": "none"}, "notes_on_the_results": {"notes": ["Without the coupling, neither edge is a threefold level that lies clear of the other bands, so no split-off energy is given."]}, "run_times": {"this_property": ["r²SCAN single point, 2 runs (12 atoms): 12 s (36 k-points) and 27 s (108 k-points) on 4 vCPUs (Intel Xeon).", "r²SCAN single point with band energies (12 atoms, 36 k-points, bands at 89 k-points): 18 s on 16 vCPUs (Intel Xeon).", "r²SCAN single point with band energies, 2 runs (12 atoms, 36 k-points): 19 s (bands at 20 k-points) and 21 s (bands at 21 k-points) on 4 vCPUs (Intel Xeon).", "r²SCAN+SOC single point with band energies (12 atoms, 36 k-points, with a search for the band edges over many further k-points): 21 s on 16 vCPUs (Intel Xeon).", "Together these used 16 vCPU-minutes."]}}